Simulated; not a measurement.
{"step": "W(C6H6)2* → W(C6H6)* + C6H6*", "abbreviations": {"C6H6": "benzene, C6H6"}, "face": "tetragonal WSi₂(112)", "about": "Part of a network of reactions for the thermal atomic layer deposition of WSi2 on itself. The slab was cut from the crystal at rev-vdW-DF2's lattice (a = 3.226, c = 7.858 Å), and is 8.4 Å thick, with its lowest 57% of atoms held and Si outermost. In rev-vdW-DF2 it had the lowest surface energy of 19 endings of 9 low-index faces that aren't polar, each in its smallest cell, at chemical potentials midway between those of the film's equilibria with its two neighbouring solids. In rev-vdW-DF2's tests of this slab with Cl, CO and an adatom, a finer k-mesh than the energies' moved an energy of adsorption by up to 0.005 eV (0.3%), a wider cell (where the site was the same) by 0.04 eV (2.4%), and more held layers by 0.09 eV (5.5%), where the percentages are of those energies' mean size. Its outer atoms shift off their symmetric places, in patterns that lie within 0.02 eV a cell of one another. The film is taken to be this form of the crystal, though it may grow in another, or be amorphous.", "method": "Plane-wave PAW DFT in our DFT code. rev-vdW-DF2 made the structures and vibrations, from starts that learned potentials proposed, and r²SCAN+rVV10, optB88-vdW and RPBE are single points on those structures. optB88-vdW is close kin to rev-vdW-DF2, so their agreement shows little, and RPBE has no dispersion, so it binds large fragments too weakly. A star marks what is adsorbed. Each fragment is alone in its cell on a clean face, where a film that grows is crowded and rough. Energies are electronic, with no zero-point energy unless they say so. The slab is W32Si80, with its lowest 64 atoms held, in a cell of 1.66 nm² by 27.5 Å, with a dipole correction. Its k-mesh is 2×2 shifted for structures and 3×3 shifted for energies, which are extrapolated from a Gaussian smearing of 0.2 eV. Each energy had a search for lower electronic states. rev-vdW-DF2's also tested for a magnet, and the other methods have spin only where it found one. Wavenumbers are with the slab held still, so by the reduced mass the stretch of a bond to one of its atoms is too low, by up to about half where that atom is much the lighter. Reactants and products are each at their lowest found, and apart, from runs that aren't among those timed here. For a metal complex that any cycle doses, a whole silane, H2, O2, O3 and N2O, that is only among the forms in which it lands from the gas. Free molecules and solids were relaxed in rev-vdW-DF2 too, in cells and meshes of their own, and each method has one cutoff for them and the slab. Atoms count as bonded within 1.22 times the sum of their covalent radii plus 0.1 Å, and hollows of different stacking aren't told apart.", "search": "The learned potential PET-MAD began 64 scans, and refined the lowest. Another learned potential climbed from 32 copies of the lowest tops. A second search began from a low pose of W(C6H6)2* that DFT had relaxed. DFT tried 4 of the lowest paths, and a lower one may exist. Moves between sites and conformers are taken to be faster than the step. One calculator jumped between all these structures, which is the likely cause of any warning on its trajectory's energy.", "known_errors": ["Against 15 barriers of small molecules on Ru, Rh, Ir and NiAl, derived from measurements (three are those of functionals that match molecular beams, one of them RPBE), the mean absolute error was 0.41 eV (46% of the mean size) in rev-vdW-DF2, 0.50 (55%) in r²SCAN+rVV10, 0.35 (39%) in optB88-vdW and 0.16 (18%) in RPBE. On average rev-vdW-DF2 put the 7 from the gas 0.56 eV (77%) too low, the 5 splittings on the surface 0.29 eV (31%) too low and the 3 recombinations 0.28 eV (22%) too high. In rev-vdW-DF2, 29 differences between them of over 0.2 eV (0.87 on average) were 58% off, and 86% had the right sign. So rev-vdW-DF2 missed our pass mark (0.2 eV and 25%, with differences under 50% off and 85% right in sign). RPBE met it. Trends between faces are barely tested. No measured case had a halogen, a precursor or a large ligand, or was on Mo or a silicide.", "In all 26 whole reactions that were checked against tabulated enthalpies (of metal halides, carbonyls and RuO₄), all four methods put the way from the gaseous precursor to the film too far uphill, by a mean 1.6 to 1.9 eV a molecule (47% to 57% of the mean size). Their spread doesn't show this error, and how it's shared among the steps is unknown.", "A random 162 steps were searched again on PET-MAD alone, about three times as hard and from another seed. In rev-vdW-DF2 its top was over 0.1 eV lower (about 14% of a typical barrier) in 24, and that much higher in 11. Only 10 of the lower ones were converged saddles that lead to the products, and those were at most 0.5 eV lower.", "As a test of the program alone, VASP made r²SCAN+rVV10 single points on the same structures for 1099 steps of smaller fragments without spin. Its barriers differed from our DFT code's by a mean 0.004 eV (0.6% of their mean size), and by at most 0.03."], "outcome": "On the lowest proposed path DFT couldn't converge this step's saddle, so the barrier is only an estimate, which may be too high or too low. The top is no stationary point: DFT relaxed it with its reacting coordinates held where PET-MAD's path was highest, and with springs on any other bond within the adsorbate that was about to part. Its distances from the slab were held too, as a first relaxation slid away from that point or was otherwise unsound. ", "reaction_energy_eV": {"rev-vdW-DF2": -3.55, "r²SCAN+rVV10": -3.83, "optB88-vdW": -3.41, "RPBE": -3.16, "range": "0.67 eV, 19% of their mean size (0.42 eV without RPBE)", "signs": "agree"}, "in_rev-vdW-DF2": {"apart": {"W(C6H6)2*": "no bond to the slab", "W(C6H6)*": "W to 5 Si and 2 W", "C6H6*": "C to 1 Si (×2)"}, "at_the_top": {"bonds_to_the_slab_Å": {"C22–Si(s)": [1.97]}, "own_bonds_Å": {"W1–C2": 2.18, "W1–C4": 2.2, "C2–C4": 1.44, "W1–C6": 2.18, "C4–C6": 1.44, "W1–C8": 2.18, "C6–C8": 1.44, "W1–C10": 2.21, "C8–C10": 1.43, "W1–C12": 2.17, "C2–C12": 1.44, "C10–C12": 1.43, "C14–C16": 1.37, "C16–C18": 1.44, "C18–C20": 1.36, "W1–C22": 2.41, "C20–C22": 1.49, "W1–H23": 2.08, "C22–H23": 1.16, "W1–C24": 2.08, "C14–C24": 1.44, "C22–C24": 1.51}, "bader_charge_e": -0.21, "bader_charges_e": {"W1": 1.33, "C2": -0.16, "C4": -0.15, "C6": -0.16, "C8": -0.17, "C10": -0.17, "C12": -0.17, "C14": -0.04, "C16": -0.02, "C18": -0.01, "C20": -0.05, "C22": -0.61, "C24": -0.34}, "work_function_eV": {"clean": 4.64, "with_it": 3.73}, "largest_move_of_a_slab_atom_Å": 0.33, "wavenumbers_cm-1": "31i 10 26 38 39 52 81 84 107 178 196 309 350 380 393 433 443 459 509 554 561 582 609 628 632 713 746 770 779 800 811 817 827 847 864 906 918 936 944 960 965 967 971 987 994 1087 1093 1099 1106 1137 1163 1235 1280 1286 1366 1371 1376 1387 1417 1419 1436 1470 1584 2441 2800 3060 3075 3080 3081 3087 3097 3102 3104 3109 3116"}}, "notes": ["W(C6H6)2* is taken as it lands from the gas, with no full bond from its W to the slab. A form with one may be much lower, and may be the one in which it lands on another face.", "Whatever has over nine atoms other than H is in a wider cell than the rest. Each energy is taken against its own cell's clean slab."], "run_times": ["a search for a fragment's poses with the learned potential PET-MAD (137 atoms): 1,204 s on 16 vCPUs (AMD EPYC).", "a search for a step's saddles with the learned potential PET-MAD, 2 runs (137 atoms): 1,463 to 5,383 s each on 16 vCPUs (AMD EPYC, Intel Xeon).", "rev-vdW-DF2 search for a saddle and its ends in our DFT code, with the learned potential PET-MAD choosing the steps (137 atoms): 6,881 s on 16 vCPUs (Intel Xeon).", "rev-vdW-DF2 relaxation of a slab in our DFT code (112 atoms): 51 s on 16 vCPUs (AMD EPYC).", "rev-vdW-DF2 single point on a slab in our DFT code, with a search for lower electronic states, 3 runs (112 to 137 atoms): 35 to 522 s each on 16 vCPUs (AMD EPYC).", "r²SCAN+rVV10 single point on a slab in our DFT code, with a search for lower electronic states, 2 runs (112 to 137 atoms): 165 to 247 s each on 16 vCPUs (AMD EPYC).", "optB88-vdW single point on a slab in our DFT code, with a search for lower electronic states, 2 runs (112 to 137 atoms): 97 to 110 s each on 16 vCPUs (AMD EPYC).", "RPBE single point on a slab in our DFT code, with a search for lower electronic states, 2 runs (112 to 137 atoms): 62 to 91 s each on 16 vCPUs (AMD EPYC).", "searches for saddles and their ends with a learned potential, and not DFT (137 atoms): 31 s on one shared H100.", "rev-vdW-DF2 relaxation of a held top in our DFT code, with the learned potential PET-MAD choosing the steps (137 atoms): 461 s on 16 vCPUs (Intel Xeon).", "rev-vdW-DF2 force constants of an adsorbate by finite differences in our DFT code, 5 runs (137 atoms): 550 to 2,632 s each on 16 vCPUs (AMD EPYC, Intel Xeon)."]}